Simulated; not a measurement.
{"formula": "Cr2MnCo", "space_group": "P4mm", "property": "orbital make-up of the electronic states", "method": {"name": "r²SCAN, with Löwdin's projections of the states", "program": "our DFT code", "known_error": "In our tests on 61 crystals, our DFT code and VASP agreed within 0.05 eV on a centre and 1 point on a share nine times in ten, but another choice of orbitals often changes a share by 10 to 60% of itself, and typically moves a centre by 0.1 eV, or by 0.3 for an early metal's d and 0.7 for a metal's p."}, "notes": ["Our DFT code projects the states on free atoms' orbitals, made orthogonal by Löwdin's method, and our own script averages over energy, so counts and shares are approximate.", "A shell's centre is the mean energy of the middle 80% of its filled states, over all its element's atoms, and its marks are the means around their 10% and 90% points. Its count includes its share of the bonds, so a formally empty shell has one too.", "Energies are from the Fermi level, and states are counted down to −12 eV, or −17 for Cr 3d. A shell may have gaps between its marks, so its centre is a mean and needn't be a level. Weight in a distant band can pull a mark far out, and the centre too.", "Densities of states are of both spins, and are converged to about 5%, except beside narrow peaks and in dips. Those at the Fermi level are averaged over about 0.1 eV, so beside a steep edge they take in its tail.", "The rest of the states lies in shells that aren't named, such as most elements' outer s, or in no orbital, as between the atoms. Most metals' empty p shells aren't projected on, so their neighbours' counts and shares take in part of that weight.", "The remaining notes are on the crystal's structure and ground state.", "r²SCAN puts the magnetic metals Cr, Fe and Co too low in energy beside many of their compounds, so one that has been made can seem unstable, most of all where that element is among its competing phases.", "r²SCAN can give a metal moments that are too large, or that the real one lacks, and can choose the wrong order.", "r²SCAN's large moments on Cr made several metals' volumes over 5% too large in our tests."], "values": {"filled_shells": {"Cr 3d": {"electrons_per_atom": 5.1, "centre_eV": -2.18, "lower_mark_eV": -3.9, "upper_mark_eV": -0.7}, "Mn 3d": {"electrons_per_atom": 5.7, "centre_eV": -2.6, "lower_mark_eV": -4.2, "upper_mark_eV": -1.0}, "Co 3d": {"electrons_per_atom": 7.8, "centre_eV": -2.03, "lower_mark_eV": -3.9, "upper_mark_eV": -0.8}}, "states_at_the_fermi_level_per_eV_per_atom": 0.38, "mean_states_per_eV_per_atom_in_ranges_from_the_fermi_level": {"−1.5 to 0 eV": 1.36, "−0.3 to 0 eV": 0.58, "0 to 0.3 eV": 0.43, "0 to 1.5 eV": 0.63}, "shares_at_the_fermi_level_percent": {"Cr 3d": 53, "Co 3d": 27, "Mn 3d": 6, "the rest": 15}, "states_at_the_fermi_level_per_eV_per_atom_of_its_element": {"Cr 3d": 0.4, "Mn 3d": 0.085, "Co 3d": 0.41}}, "structure": {"cell": {"a": 2.938, "c": 5.753}, "sites": [["Cr", "1a", 0, 0, 0], ["Cr", "1b", 0.5, 0.5, 0.2595], ["Mn", "1a", 0, 0, 0.5216], ["Co", "1b", 0.5, 0.5, 0.767]], "relaxed_in": "r²SCAN", "starting_structure": "a calculated one from the Alexandria database"}, "ground_state": {"method": "r²SCAN", "program": "our DFT code", "energy_above_hull_meV_per_atom": 93, "magnetic_order": "ferrimagnetic"}, "notes_on_the_results": {"notes": ["Within 1.5 eV of the Fermi level the density of states, per eV and atom and averaged over about 0.1 eV, is highest (2.60) at −1.45 eV. Within 1.5 eV of the Fermi level it is lowest (0.22) at +0.35 eV."]}, "run_times": {"this_property": ["Our DFT code, r²SCAN single point with density of states (4 atoms, 864 k-points, 5,808-point k-mesh for the density of states, spin-polarised): 2.6 min on 4 vCPUs (Intel Xeon)."]}}